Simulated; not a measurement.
{"formula": "Ba3Bi4", "space_group": "Cmcm", "property": "band gap", "method": {"name": "HSE06, without phonons or spin–orbit coupling, but for the values that name the coupling", "program": "dft", "known_error": "In our tests HSE06 closed several narrow gaps, of up to 0.3 eV, and an optical one of 0.75 eV. A zero can also be false where the real crystal has a lower symmetry."}, "values": {"band_gap_eV": 0.0, "band_gap_with_spin_orbit_eV": 0.0}, "structure": {"cell": {"a": 4.95, "b": 12.77, "c": 17.391}, "sites": [["Ba", "4c", 0, 0.049, 0.25], ["Ba", "8f", 0, 0.3241, 0.0965], ["Bi", "4a", 0, 0, 0], ["Bi", "4c", 0, 0.7713, 0.25], ["Bi", "8f", 0, 0.3869, 0.6066]], "relaxed_in": "r²SCAN+rVV10", "starting_structure": "a calculated one from the Alexandria database"}, "ground_state": {"method": "r²SCAN+rVV10", "program": "dft", "energy_above_hull_meV_per_atom": 14, "band_gap_eV": 0.0, "band_gap_with_spin_orbit_eV": 0.0, "magnetic_order": "none"}, "notes_on_the_results": {"notes": ["The valence and conduction bands overlap, by at least 0.45 eV.", "When HSE06 is made self-consistent with spin–orbit coupling, any gap is still under 0.05 eV.", "The remaining notes are on the crystal's structure and ground state.", "Spin–orbit coupling takes the ground state's density of states at the Fermi level from 0.22 to 0.28 per eV per atom."]}, "run_times": {"this_property": ["HSE06 single point with band energies (14 atoms, 24 k-points, bands at 6 k-points): 20 s on 32 vCPUs (AMD EPYC).", "HSE06+SOC single point (14 atoms, 24 k-points): 2.4 min on 32 vCPUs (AMD EPYC).", "Together these used 86 vCPU-minutes."]}}